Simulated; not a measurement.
{"formula": "Na2AlRh2O6", "space_group": "C2/m", "property": "altermagnetism and spin splitting", "method": {"name": "r²SCAN", "program": "dft", "known_error": "Its classing of a given order agreed with a second analysis for all 137 antiferromagnets in our tests, so it is as sure as the calculated order and structure."}, "notes": ["These values belong to the calculated collinear order, which may well not be the real one, and another order would have others.", "The remaining notes are on the crystal's structure and ground state.", "r²SCAN can choose the wrong magnetic order, or give one to a crystal that really has none."], "caution": "The crystal's structure or ground state is in some doubt; see the notes after the results.", "structure": {"cell": {"a": 5.252, "b": 8.632, "c": 5.66, "beta": 107.31}, "sites": [["Na", "4g", 0, 0.1774, 0], ["Al", "2c", 0, 0, 0.5], ["Rh", "4h", 0, 0.3413, 0.5], ["O", "4i", 0.2361, 0, 0.2997], ["O", "8j", 0.219, 0.1632, 0.6855]], "relaxed_in": "r²SCAN", "starting_structure": "a calculated one from the Alexandria database"}, "values": {"is_altermagnet": false, "largest_spin_moment_within_a_sphere_μB": 0.32}, "ground_state": {"method": "r²SCAN", "program": "dft", "energy_above_hull_meV_per_atom": 24, "magnetic_order": "antiferromagnetic", "kind_of_order_is_decided_in_this_method": false}, "notes_on_the_results": {"notes": ["In the calculated order, spins are parallel out to 2.74 Å, and opposed in half of the Rh–Rh pairs at 3.06 Å. The real crystal's pattern can be another.", "It isn't an altermagnet, since a translation takes one spin's atoms to the other's, which makes the two spins' bands the same at every k-point. None of the orders that were searched is one.", "The remaining notes are on the crystal's structure and ground state.", "The magnetic order is undecided, since the lowest states are too close to rank with confidence.", "The gap depends on the order: in r²SCAN and on the same k-points, another state, with a net moment of 1.0 μB per formula unit, has a gap that is 0.24 eV narrower.", "Without a U, the gap in r²SCAN of a compound with moments on an open d shell can be several times too narrow.", "The ground state leaves out spin–orbit coupling, which is strong on Rh, and can change or remove the moments, and with them the order and any gap."]}}